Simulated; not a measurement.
{"formula": "Zr6GaSn", "space_group": "Pm-3", "property": "relaxed structure and formation energy", "method": {"name": "r²SCAN", "program": "dft", "known_error": "On alloys and other crystals with few anions or none in our tests, it missed measured formation enthalpies by 0.05 eV per atom and volumes by 1.5% on average. Its competing phases and elements may have used any of our builds. Put on one zero, their energies agreed within 0.13 meV per atom in nine of ten, but about one magnetic run in fifty ended in another state."}, "notes": ["A learned potential took the relaxation's first steps, and DFT finished it. No distortion of lower symmetry was looked for, except any that an order of spins or orbitals brings, so the crystal may be unstable against one.", "The values with spin–orbit coupling rest on a further run, with no atom moved and the spins started along c. All the others leave it out.", "The hull is built from a list of measured and predicted phases of these elements, in the same method. Most of those were relaxed by a learned potential and then loosely by DFT, which in a few left the potential's cell as it was.", "In our tests the cohesive energies of 22 transition metals missed by 0.4 eV per atom on average, and a compound carries its elements' errors in proportion.", "The states at the Fermi level are averaged over about 0.1 eV.", "The formation energy is relative to ω-Zr (lower in r²SCAN than its usual form), α-Ga and grey Sn.", "Our list of phases has no other structure of this formula, so none was compared.", "r²SCAN puts grey tin, the reference for Sn, about 0.1 eV per atom too far below white tin, the metal (against the real difference in Mehl et al., arXiv:2010.07168). So a metal's formation energy can be about 0.1 eV too high for each Sn atom, as our fit to measured intermetallics also finds, with a wide scatter. That changes its energy above the hull only where elemental Sn is a competing phase."], "caution": "Some of these results are doubtful; see the notes after them.", "values": {"formation_energy_eV_per_atom": -0.353, "energy_above_hull_meV_per_atom": 66, "cohesive_energy_eV_per_atom": 5.38, "band_gap_eV": 0.0, "states_at_fermi_level_per_eV_per_atom": 0.89, "unenhanced_sommerfeld_coefficient_mJ_per_K2_per_mol_of_atoms": 2.09, "density_g_per_cm3": 7.07, "volume_Å3_per_atom": 21.6, "magnetic_order": "ferromagnetic", "kind_of_order_is_decided_in_this_method": true, "net_moment_μB_per_formula_unit": 1.42, "formation_energy_with_spin_orbit_eV_per_atom": -0.353, "band_gap_with_spin_orbit_eV": 0.0, "states_at_fermi_level_with_spin_orbit_per_eV_per_atom": 0.87, "dimensions_of_bonding": 3, "is_polar": false, "nearest_neighbours_Å": {"Zr–Zr": 2.74, "Zr–Ga": 3.1, "Zr–Sn": 3.12}, "neighbours": {"Zr": "10 Zr (1 at 2.74, 1 at 2.83 and 8 at 3.41 Å), 2 Ga at 3.10 Å and 2 Sn at 3.12 Å", "Ga": "12 Zr at 3.10 Å [icosahedron]", "Sn": "12 Zr at 3.12 Å [icosahedron]"}, "lowest_mixture_of_other_formulas": [{"formula": "Zr5GaSn2", "space_group": "I4/mcm", "share_of_atoms": 0.5, "formation_energy_eV_per_atom": -0.638, "structure_is_by_analogy": true}, {"formula": "Zr", "share_of_atoms": 0.312}, {"formula": "Zr2Ga", "space_group": "I4/mcm", "share_of_atoms": 0.188, "formation_energy_eV_per_atom": -0.53, "structure_is_from": "the Materials Project"}], "energy_above_that_mixture_meV_per_atom": 66}, "structure": {"cell": {"a": 5.57}, "sites": [["Zr", "6f", 0.2459, 0, 0.5], ["Ga", "1a", 0, 0, 0], ["Sn", "1b", 0.5, 0.5, 0.5]], "relaxed_in": "r²SCAN", "before_relaxation": {"source": "a calculated one from the Alexandria database", "space_group": "Pm-3", "cell": {"a": 5.584}, "sites": [["Zr", "6f", 0.2465, 0, 0.5], ["Ga", "1a", 0, 0, 0], ["Sn", "1b", 0.5, 0.5, 0.5]]}}, "notes_on_the_results": {"notes": ["DFT often gives a metal weak moments that the real one lacks, so this one's may not be real."]}, "run_times": {"relaxation_and_ground_state": ["The learned potential PET-MAD, first guess at the structure, which DFT may not use (8 atoms): 12 s on 4 vCPUs (AMD EPYC).", "r²SCAN single point, 9 runs (8 atoms): from 8 s (250 k-points, light settings) to 48 s (250 k-points, spin-polarised, light settings) on 4 vCPUs (AMD EPYC), summing to 2.6 min.", "r²SCAN single point, 3 runs (16 atoms, spin-polarised, light settings): from 10 s (5×5×5 k-mesh) to 18 s (128 k-points) on 16 vCPUs (AMD EPYC), summing to 40 s.", "r²SCAN relaxation, 2 runs (8 atoms, 250 k-points, spin-polarised, 4 steps): 10 to 14 s each on 16 vCPUs (AMD EPYC).", "r²SCAN single point with band energies (8 atoms, 500 k-points, bands at 98 k-points, spin-polarised): 14 s on 16 vCPUs (AMD EPYC).", "r²SCAN single point with density of states (8 atoms, 108 k-points, 864-point k-mesh for the density of states, spin-polarised): 23 s on 4 vCPUs (AMD EPYC).", "r²SCAN+SOC single point with density of states (8 atoms, 108 k-points, 864-point k-mesh for the density of states): 39 s on 16 vCPUs (AMD EPYC).", "Together these used 44 vCPU-minutes."]}}